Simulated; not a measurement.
{"formula": "Ba2Fe7O18", "space_group": "P-1", "property": "band gap and magnetic moments under pressure", "method": {"name": "r²SCAN+U (U = 2.5 eV on Fe), from cells of slightly less and more volume with the shape and atoms relaxed, at 0 K", "program": "dft", "known_error": "In our tests of r²SCAN on nine mostly stiff crystals without moments, the gap's dE/d ln V was on average 1.0 eV from the measured one and its dE/dP 7 meV per GPa, though a soft crystal's error per GPa can be many times that, and those tests say nothing of a magnet's slopes."}, "notes": ["The remaining notes are on the crystal's structure and ground state.", "In our tests on oxides, the gap in r²SCAN with a U missed measured ones by 0.5 eV on average, and was about as often too wide as too narrow.", "r²SCAN+U can choose the wrong magnetic order, or give one to a crystal that really has none."], "caution": "Some of these results are doubtful; see the notes after them.", "values": {"gap_slope_with_pressure_meV_per_GPa": 2.6, "gap_slope_with_log_volume_eV": -0.32, "least_direct_gap_slope_with_log_volume_eV": 0.28, "log_moment_slope_with_log_volume": 0.56, "hydrostatic_bulk_modulus_GPa": 121}, "structure": {"cell": {"a": 6.666, "b": 6.906, "c": 7.205, "alpha": 94.31, "beta": 92.37, "gamma": 115.61}, "sites": [["Ba", "2i", 0.3157, 0.6893, 0.1323], ["Fe", "1a", 0, 0, 0], ["Fe", "2i", 0.1759, 0.8645, 0.6733], ["Fe", "2i", 0.1824, 0.3836, 0.6909], ["Fe", "2i", 0.4022, 0.2789, 0.3815], ["O", "2i", 0.0877, 0.7728, 0.4341], ["O", "2i", 0.0902, 0.2814, 0.9036], ["O", "2i", 0.1, 0.597, 0.7618], ["O", "2i", 0.1271, 0.15, 0.2532], ["O", "2i", 0.251, 0.9893, 0.9231], ["O", "2i", 0.2882, 0.1741, 0.6111], ["O", "2i", 0.3222, 0.512, 0.4806], ["O", "2i", 0.4682, 0.5602, 0.8061], ["O", "2i", 0.4966, 0.9074, 0.6652]], "relaxed_in": "r²SCAN+U (U = 2.5 eV on Fe)", "starting_structure": "a guess, made by putting other elements into another crystal's structure, and relaxing or resizing it with learned potentials"}, "ground_state": {"method": "r²SCAN+U", "program": "dft", "energy_above_hull_meV_per_atom": 142, "band_gap_eV": 0.2, "magnetic_order": "antiferromagnetic"}, "notes_on_the_results": {"notes": ["With 1% less and more volume (steps of 0.01 in ln V), and the shape and atoms relaxed, in the same magnetic order, the pressure changes by +1.24 and −1.18 GPa, which is a bulk modulus of 121 GPa. Each 1% of volume changes a by 0.34%, b by 0.25% and c by 0.40%, and the angles too.", "The r²SCAN+U gap changes by +3 meV when squeezed and by −3 meV when stretched, so dE/d ln V is −0.32 eV and dE/dP is 2.6 meV per GPa.", "The least direct gap changes by −3 meV when squeezed and by +3 meV when stretched, so its dE/d ln V is 0.28 eV and its dE/dP is −2.3 meV per GPa.", "The integral of the spin density's size, which is 0.92 μB per atom, changes by −0.56% when squeezed and by +0.56% when stretched, so d ln m/d ln V is 0.56.", "A slope of under 1 eV in the volume is within the method's error, so even its sign is unsure."]}, "run_times": {"this_property": ["r²SCAN+U relaxation in a fixed cell, 11 runs (54 atoms, 80 k-points, spin-polarised): from 3.1 min (4 steps) to 6.8 min (8 steps) on 16 vCPUs (AMD EPYC), summing to 53 min.", "r²SCAN+U single point with band energies, 3 runs (54 atoms, 80 k-points, bands at 155 k-points, spin-polarised): 3.2 to 3.9 min each on 16 vCPUs (AMD EPYC), summing to 10 min.", "Together these used 17 vCPU-hours."]}}